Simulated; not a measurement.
{"series": "A vacancy at the perfect 60° dislocation (glide set) in diamond-cubic elements", "what_changes": "the host", "about": "These values are gathered from the members' own records, and the series may have further members that aren't given here. A pair of members is compared in the methods that have both. The methods disagree on it if two put it in opposite orders, each by more than any stated margin, and it's otherwise too close to tell if one is within that margin. Signs are counted likewise. A percentage is null where the mean size is within the margin. Agreement between methods doesn't show that they're right.", "quantities": [{"quantity": "the binding energy at the best place found, with the Fermi level at mid-gap unless a note says otherwise, in eV (positive for attraction)", "methods_and_checks": ["Plane-wave PAW DFT, on periodic arrays of dislocations 1 to 4 nm apart. r²SCAN relaxed the structures, and the other methods are single points. This kind of calculation missed its small check against measurements. In Si, r²SCAN binds neutral O 44% and neutral B 90% more strongly than measured, and neutral Au 53% more weakly, though measurements average over sites. A weaker check of sites, mostly against images of nitride alloys, passed with 9 of 10: in eight cases in GaN, AlN and diamond (four from one experiment) r²SCAN puts the solute on the observed side of the core, as its size alone would, and in GaN it picks the dislocation that gathers more Al, but not the one that gathers more Mg. Binding energies in other hosts, and the charge levels, are unchecked."], "members": [{"member": "diamond", "note": "Its charge is 0 at the core and −1 in the perfect crystal.", "r²SCAN": 4.29, "HSE06": 4.68, "dielectric-dependent r²SCAN hybrid": 4.28}, {"member": "Si", "note": "In r²SCAN the clean cell would itself take up charge at that Fermi level, so the neutral line isn't the true reference there.", "r²SCAN": 3.44, "HSE06": 3.64, "dielectric-dependent r²SCAN hybrid": 3.59}], "agreement": {"margin": 0.03, "all methods": {"on_each_member's_sign": {"agree": 2, "disagree": 0}, "on_each_pair's_order": {"agree": 1, "disagree": 0}}, "HSE06 against r²SCAN": {"on_each_member's_sign": {"agree": 2, "disagree": 0}, "on_each_pair's_order": {"agree": 1, "disagree": 0}, "mean_difference": 0.295, "mean_absolute_difference_as_percent_of_the_mean_size": 7.6, "mean_absolute_difference_in_changes_between_members_as_percent_of_their_mean_size": 22.4}, "dielectric-dependent r²SCAN hybrid against r²SCAN": {"on_each_member's_sign": {"agree": 2, "disagree": 0}, "on_each_pair's_order": {"agree": 1, "disagree": 0}, "mean_difference": 0.07, "mean_absolute_difference_as_percent_of_the_mean_size": 2.1, "mean_absolute_difference_in_changes_between_members_as_percent_of_their_mean_size": 18.8}}}]}